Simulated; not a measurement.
{"formula": "Na2UTiSe4", "space_group": "P2/m", "property": "refractive index and optical absorption", "method": {"name": "r²SCAN by independent particles, moved to HSE06's gap, without excitons, local fields, phonons or spin–orbit coupling", "program": "dft", "known_error": "We have no test on magnets, and in our tests on 54 other crystals with direct gaps over 1.2 eV, it missed the refractive index measured below the gap by 3% on average."}, "notes": ["Spin–orbit coupling, which is left out, splits a partly filled f shell, and may change the gap and this spectrum markedly.", "HSE06 can hold up moments and open a false gap in a compound that is really a metal, as many with one d electron or a mixed valence are.", "The onsets share the error of HSE06's gap. We have no test on such magnets, and in our tests on four magnetic dioxides of actinides HSE06 missed the measured gap by 0.3 eV on average.", "Coordinates of k are in the reciprocal axes of the conventional cell.", "The remaining notes are on the crystal's structure and ground state.", "A partly filled 5f shell has several states in r²SCAN, and a calculation can end in one that is up to 0.1 eV per atom above the lowest, with another gap and another ranking of the magnetic orders.", "The ground state's moments on uranium are the spins alone, without the orbital moments that spin–orbit coupling brings. The real moments on uranium, and their order, may be quite different, or they may vanish.", "r²SCAN puts the filled 5f levels of uranium too high and the empty ones too low, so the real gap may be much wider than r²SCAN's.", "r²SCAN can choose the wrong magnetic order, or give one to a crystal that really has none."], "caution": "Some of these results are doubtful; see the notes after them.", "structure": {"cell": {"a": 6.875, "b": 4.032, "c": 7.348, "beta": 108.24}, "sites": [["Na", "1a", 0, 0, 0], ["Na", "1e", 0.5, 0.5, 0], ["U", "1f", 0, 0.5, 0.5], ["Ti", "1g", 0.5, 0, 0.5], ["Se", "2m", 0.2586, 0, 0.7353], ["Se", "2n", 0.2763, 0.5, 0.2836]], "relaxed_in": "r²SCAN", "starting_structure": "a calculated one from the Alexandria database"}, "values": {"refractive_index_at_long_wavelengths": 3.04, "electronic_permittivity": 9.23, "refractive_index_at_589_nm": 2.21, "refractive_index_at_589_nm_by_polarisation": {"along b": 2.46, "at 15° from a": 2.04, "at 33° from c": 2.47}, "birefringence_at_long_wavelengths": 1.062, "birefringence_at_589_nm": 0.429, "abbe_number": null, "onset_of_direct_absorption_at_1_per_μm_eV": 1.14, "onset_above_band_gap_eV": 0.03, "onset_of_direct_absorption_at_10_per_μm_eV": 1.32, "direct_absorption_at_589_nm_per_μm": 29, "efficiency_of_an_ideal_solar_cell_0.5_μm_thick_by_direct_absorption_percent": 32.0}, "ground_state": {"method": "r²SCAN", "program": "dft", "energy_above_hull_meV_per_atom": 10, "magnetic_order": "ferromagnetic", "kind_of_order_is_decided_in_this_method": false}, "notes_on_the_results": {"notes": ["Every transition is moved up by 0.91 eV, which makes the least direct gap 1.14 eV, as in HSE06. The band gap in HSE06 is 1.12 eV, and without phonons nothing is absorbed between the two.", "The transition across r²SCAN's least direct gap, at a point near k = (0.33, 0, −0.42), is weak: its Kane energy 2|p|²/m is 0.05 eV, as a mean over polarisations. That is summed over the 2 transitions within about 0.03 eV of the lowest. No transition at that point up to 3.0 eV higher has a mean Kane energy of 1 eV.", "Some polarisation reaches 1 per μm at 1.14 eV, and at 1.38 eV all of them do, a spread of 0.24 eV. The first polarisation lies along b and the last nearly perpendicular to the ab plane, 90° apart.", "Up to 8 eV, the mean ε₂, smoothed by 0.1 eV, has peaks of 14 at 1.5 eV and 6.6 at 6.2 eV.", "Light of 589 nm lies above the direct gap, so the index there is the real part of a complex one, which we haven't tested and which can change fast with the wavelength. The mean index doesn't rise from 656 nm to 486, where it is 2.09 and 1.86, so it has no Abbe number.", "Sunlight (AM1.5G) offers 43.9 mA/cm² above the band gap of 1.12 eV, of which a film 500 nm thick on a mirror, with no reflection at its front, absorbs 42.2. With only the radiative loss of a perfect absorber with that gap, a film's efficiency would be 32.0%. That is as uncertain as the absorption near the edge.", "The shift exceeds the gap that it corrects, so the strength of the absorption near the edge is uncertain. Where that absorption is strong, the index is uncertain too, even at long wavelengths. In a magnet one shift for all transitions is crude, and those within an ion's own shell, which colour many such crystals, are missing. With uranium, spin–orbit coupling could lower the edge by anything from almost nothing to about 1.2 eV, and no value from this spectrum is corrected for that. If p, d or f levels of uranium form a band edge, spin–orbit coupling mixes them, which can brighten a weak or forbidden transition, though not one that parity forbids, and can shrink the spread between polarisations. r²SCAN misplaces the f levels of uranium, so the transitions from or to them are unreliable.", "The remaining notes are on the crystal's structure and ground state.", "The magnetic order is undecided, since the lowest states are too close to rank with confidence."]}, "run_times": {"this_property": ["HSE06 single point with band energies, 2 runs (8 atoms, 45 k-points, bands at 13 k-points, spin-polarised): 6.5 to 8.2 min each on 16 vCPUs (Intel Xeon).", "PBEsol+U single point, 2 runs (8 atoms, 12 k-points, spin-polarised): 15 to 26 s each on 4 vCPUs (Intel Xeon).", "PBEsol+U search for the lowest filling of the orbitals (8 atoms, 12 k-points, spin-polarised, light settings): 3.3 min on 4 vCPUs (Intel Xeon).", "r²SCAN single point with independent-particle optics, 2 runs (8 atoms, 288 k-points, spin-polarised): 1.7 min (1 k-point for the optics, 28 empty bands) and 5.5 min (54 empty bands, k·p interpolation between the k-points) on 16 vCPUs (Intel Xeon).", "Together these used 6.1 vCPU-hours."]}}